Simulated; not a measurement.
{"formula": "GaP", "space_group": "F-43m", "property": "a dopant's or impurity's charge states, levels and formation energy", "of": {"defect": "As on P's site"}, "series": ["Guests on P's site in GaP (F-43m)", "As on P's site in different crystals"], "results": {"r²SCAN": {"method": {"name": "r²SCAN supercell at one k-point, searched from several starting structures in PBEsol, corrected for its size, and set against HSE06's band edges, with the energies of the states that are stable or nearly so from a larger supercell of 128 atoms", "program": "VASP 6.6.1 for the supercells and the alignment of the band edges, and our DFT code for the host's permittivities, gap in HSE06 and competing phases, with our own scripts for the search, the relaxations and the size correction", "known_error": "As it's run here, against 16 measured levels of s and p elements on a site (12 in Si or Ge), this method was 0.09 eV off on average, or 7% of the gap (34% at worst), where guessing mid-gap is 31% off. That passed our mark. It gave no value for 2 more. The tests of the method as it's run here weren't blind: the calculation, and our rules for which values count, were refined after results on those cases had been seen, though nothing was fitted to them. Formation energies were checked only for 8 interstitial 3d metals in Si, and were 0.43 eV (16%) from measured ones on average, and mostly too low.", "formation_energies": "They are VASP's, all raised by 0.01 eV, which is our DFT code's difference from it on single points at a charge of 0, each with its own elements. That is because VASP's PAW files here are lighter."}, "values": {"host_band_gap_in_HSE06_eV": 2.26, "stable_charges": [0], "transition_levels": [], "formation_energy_with_fermi_level_at_valence_band_top_eV": {"0": 0.06}, "formation_energy_with_fermi_level_in_mid_gap_eV": 0.06, "growth_for_these_energies": {"favours_the_defect": "most", "chemical_potentials_from_elements_at_0_K_eV": {"As": -0.9, "P": -1.05}, "in_equilibrium_with": ["solid GaAs from the Materials Project"]}}, "bader_charges": {"method": "Bader's partition of r²SCAN's density in our DFT code, on VASP's structures and spins, in units of e. They are usually much smaller than formal charges.", "by_the_cell's_charge": {"0": {"guest": -0.8, "atom_that_it_replaces": -0.92, "nearest_neighbours": [{"element": "Ga", "count": 4, "mean_charge": 0.89, "in_the_perfect_crystal": 0.92}]}}}, "second_code": {"method": "Our DFT code repeated the stable states in r²SCAN as single points on VASP's structures and spins, with its own PAW files and its own energies of the elements. It then searched each for a lower electronic state, with the spin free and the atoms held. The structures, the band edges, any change in a larger supercell and any hydrogen-like estimate are taken from the first calculation, so those aren't checked.", "formation_energy_from_the_elements_in_mid_gap": {"VASP_eV": 0.2, "dft_eV": 0.21, "difference_as_percent": 4.6}, "search_by_charge": {"0": "It found no state more than 0.05 eV lower."}}}, "HSE06": {"method": {"name": "HSE06 supercell at one k-point, with the atoms relaxed from where r²SCAN left them after a search in PBEsol, and corrected for its size, with r²SCAN's changes of energy in a larger supercell of 128 atoms", "program": "Our DFT code, after the semilocal runs in VASP 6.6.1, with our own scripts for the search, the relaxations and the size correction", "known_error": "As it's run here, against 18 measured levels of s and p elements on a site (13 in Si or Ge), this method was 0.08 eV off on average, or 9% of the gap (36% at worst), and mostly too high, where guessing mid-gap is 32% off. That passed our mark. The tests of the method as it's run here weren't blind: the calculation, and our rules for which values count, were refined after results on those cases had been seen, though nothing was fitted to them."}, "values": {"host_band_gap_eV": 2.26, "stable_charges": [0], "transition_levels": []}}, "DD-RSH-CAM": {"method": {"name": "DD-RSH-CAM supercell at one k-point, with the atoms relaxed from where r²SCAN left them after a search in PBEsol, and corrected for its size, with r²SCAN's changes of energy in a larger supercell of 128 atoms", "program": "Our DFT code, after the semilocal runs in VASP 6.6.1, with our own scripts for the search, the relaxations and the size correction", "known_error": "As it's run here, against 16 measured levels of s and p elements on a site (13 in Si or Ge), this method was 0.10 eV off on average, or 10% of the gap (42% at worst), and mostly too high, where guessing mid-gap is 31% off. That passed our mark. It gave no value for 2 more. The tests of the method as it's run here weren't blind: the calculation, and our rules for which values count, were refined after results on those cases had been seen, though nothing was fitted to them."}, "values": {"host_band_gap_eV": 2.31, "stable_charges": [0], "transition_levels": []}}}, "agreement": "The functionals r²SCAN, HSE06 and DD-RSH-CAM agree that this defect stays neutral, with no donor or acceptor level. These results aren't independent: the hybrids start from r²SCAN's structures and spins, or from each other's, and try no other charge, and r²SCAN takes HSE06's band edges.", "formation_energy_from_the_elements_in_mid_gap": {"about": "The guest comes from its element at 0 K, and any atom that it replaces returns to its own, so no compound limits their chemical potentials. The Fermi level is in the middle of HSE06's gap, and each method has its own lowest charge there. The elements have r²SCAN's structures and magnetic orders in each method, but for weak moments and moves worth under 0.05 eV, and any change that r²SCAN found in a larger supercell is added in each. Unless it's noted otherwise, the r²SCAN and rev-vdW-DF2 values are VASP's, shifted by our DFT code's difference from it on single points in r²SCAN. The HSE06 value comes from the same code and supercells as its levels, with no dispersion forces. The rev-vdW-DF2 value comes from single points in VASP on r²SCAN's structures and spins, at each charge within 0.5 eV of the lowest in r²SCAN. HSE06's and rev-vdW-DF2's formation energies haven't been checked against measurements.", "r²SCAN": {"program": "VASP, shifted towards our DFT code", "charge": 0, "energy_eV": 0.21}, "HSE06": {"program": "our DFT code", "charge": 0, "energy_eV": 0.21, "by_charge_with_fermi_level_at_valence_band_top_eV": {"0": 0.21}}, "rev-vdW-DF2": {"program": "VASP, shifted towards our DFT code", "charge": 0, "energy_eV": 0.24}, "agreement": {"on_the_sign": "they agree", "spread_eV": 0.03, "spread_as_percent_of_the_mean_size": 14}}, "explaining_quantities": {"about": "These are for the first supercell, and the charges that came out stable, except those whose energy is only an estimate. Each functional relaxes from the last one's structure, and stops once it's predicted to gain under 8 meV more (16 in r²SCAN, after its first step), so distances may be a few hundredths of an Å off its own minimum, or still the last one's. One k-point can split bonds that should be equal, by as much as 6% for a soft centre in a narrow gap, and so a splitting of that size doesn't show a real distortion. A guest's move off its site may be false too. Orbitals are Kohn–Sham ones at the supercell's one k-point, which misses the band edges, and count from that functional's own valence-band top with no correction for the cell's charge, so they aren't transition levels. The nearest atoms needn't all be bonded.", "host_band_edges_on_r²SCAN's_structure_with_the_mean_potentials_aligned": {"r²SCAN": {"valence_band_top_eV": 0.0, "conduction_band_bottom_eV": 1.85}, "HSE06": {"valence_band_top_eV": -0.25, "conduction_band_bottom_eV": 2.01}}, "host_static_permittivity_in_r²SCAN_principal_values": [11.4, 11.4, 11.4], "r²SCAN": {"moments_and_shares": "within VASP's atomic spheres", "nearest_atoms_of_the_replaced_atom_Å": {"Ga": [2.36, 2.36, 2.36, 2.36]}, "by_charge": {"0": {"no_atom_moved_in_this_functional": true, "nearest_atoms_Å": {"Ga": [2.41, 2.42, 2.42, 2.42]}, "guest_off_its_site_Å": 0.0, "largest_move_of_a_host_atom_Å": 0.06, "the_cell's_moment_μB": 0, "highest_filled_orbital": {"eV": -0.08, "percent_on_the_guest": 4}, "lowest_empty_orbital": {"eV": 2.26, "percent_on_the_guest": 1}}}}, "HSE06": {"moments_and_shares": "Hirshfeld's and Voronoi's, in our DFT code", "nearest_atoms_of_the_replaced_atom_Å": {"Ga": [2.36, 2.36, 2.36, 2.36]}, "by_charge": {"0": {"no_atom_moved_in_this_functional": true, "nearest_atoms_Å": {"Ga": [2.41, 2.42, 2.42, 2.42]}, "guest_off_its_site_Å": 0.0, "largest_move_of_a_host_atom_Å": 0.06, "the_cell's_moment_μB": 0, "highest_filled_orbital": {"eV": -0.15, "percent_on_the_guest": 4}, "lowest_empty_orbital": {"eV": 2.69, "percent_on_the_guest": 1}}}}, "DD-RSH-CAM": {"moments_and_shares": "Hirshfeld's and Voronoi's, in our DFT code", "nearest_atoms_of_the_replaced_atom_Å": {"Ga": [2.36, 2.36, 2.36, 2.36]}, "by_charge": {"0": {"no_atom_moved_in_this_functional": true, "nearest_atoms_Å": {"Ga": [2.41, 2.42, 2.42, 2.42]}, "guest_off_its_site_Å": 0.0, "largest_move_of_a_host_atom_Å": 0.06, "the_cell's_moment_μB": 0, "highest_filled_orbital": {"eV": -0.14, "percent_on_the_guest": 4}, "lowest_empty_orbital": {"eV": 2.75, "percent_on_the_guest": 1}}}}}, "structure": {"host": {"relaxed_in": "r²SCAN", "relaxed_by": "our DFT code", "cell": {"a": 5.452}, "sites": [["Ga", "4a", 0, 0, 0], ["P", "4c", 0.25, 0.25, 0.25]], "starting_structure": "a measured one from the Crystallography Open Database"}, "defect_in_r²SCAN": {"supercell_vectors_Å": [[-8.178, 0.0, 8.178], [0.0, 8.178, 8.178], [-8.178, 8.178, 0.0]], "the_16_nearest_atoms_from_the_guest_by_charge_Å": {"0": [["Ga", 1.4, -1.39, 1.4], ["Ga", -1.4, -1.39, -1.4], ["Ga", -1.39, 1.4, 1.39], ["Ga", 1.39, 1.4, -1.4], ["P", 0.0, -2.73, -2.73], ["P", 2.73, -2.73, 0.0], ["P", -2.73, 0.01, -2.73], ["P", 0.0, -2.73, 2.73], ["P", -2.73, -2.73, 0.0], ["P", 2.73, 0.01, 2.73], ["P", -2.73, 2.74, 0.0], ["P", -2.73, 0.0, 2.73], ["P", 2.73, 0.0, -2.73], ["P", 2.73, 2.74, 0.0], ["P", 0.0, 2.74, 2.73], ["P", 0.0, 2.74, -2.73]]}}}, "notes": {"on all the methods": ["Charges from +2 to −2 were calculated, in a supercell of 54 atoms whose images lie 11.6 Å apart. There, at one mean-value k-point, away from Γ, VASP relaxed 18 defect structures with PBEsol, and then, with r²SCAN, the best at each charge that the defect held. A relaxation stops, often at its first step in the second functional, once it is predicted to gain under 4 meV more in the first or 8 meV in the second (16 after its first step), and that gain is counted. One that runs out of steps may have up to 50 meV left. The size correction (after Kumagai and Oba) uses a static permittivity of 11.4. Of the structures in PBEsol, 4 began from random distortions, at a charge of 0. Where PBEsol left other forms near the best there, the lowest few were relaxed in r²SCAN too. That stage found no clearly lower state that is counted.", "At a charge of 0, it has 4 Ga at 2.42 Å, where P had 4 Ga at 2.36 Å.", "An electron that might trap itself beside it wasn't sought.", "Only the nearest neighbours are listed, so longer bonds may be left out.", "Every value leaves out spin–orbit coupling, which in r²SCAN narrows the host's gap by 0.03 eV (1%).", "The host was relaxed with its symmetry kept. On a coarser k-mesh that both codes took, VASP's gap with the supercell's PAW files differs from our DFT code's in HSE06 by +0.000 eV (+0.0%), and in DD-RSH-CAM by +0.011 eV (+0.5%).", "DD-RSH-CAM's share of exact exchange comes from the electronic permittivity in r²SCAN, and wasn't made self-consistent. Fitted to the screening in the random-phase approximation on r²SCAN's bands, its inverse range is 1.25 Å⁻¹.", "The search can still miss a lower structure. In 91 settled defects of a random sample, twelve further random starting structures at each charge that they held lowered the least energy at some Fermi level by over 0.1 eV in 11, in r²SCAN's first supercell. The median of those falls was 0.4 eV (17% of the gap), and the largest 1.9 eV. Counting unstable charges too, 27 of 424 states fell by over 0.1 eV. This record's values include no such further random structures.", "To scale any error here, 0.1 eV is 4.4% of this crystal's gap in HSE06. The tests and other runs of ours that the methods' notes cite mostly used earlier builds of the programs."], "on r²SCAN": ["Aligned by the mean electrostatic potential, HSE06's valence-band top lies 0.25 eV below r²SCAN's, and its conduction-band bottom 0.16 eV above r²SCAN's, whose gap is 1.85 eV with the supercell's settings. Unless it is said below, a deep level stays put while those edges move, so its depth changes by that edge's shift.", "With r²SCAN, VASP also relaxed the states that are stable or nearly so in a larger supercell, of 128 atoms whose images lie 15.4 Å apart, and corrected them likewise. That changed their energies by 0.00 eV at 0. The results include those changes, while the structures are the first cell's. Any other charge takes the change of the nearest one that was repeated. Counting from the valence-band top, the first cell alone gave no level in the gap.", "The defect is neutral at every Fermi level, with no level in the gap.", "The chemical potentials rest on energies at 0 K in r²SCAN, by our DFT code, of the elements, the host and any competing phases, each relaxed within its symmetry and searched for lower magnetic states in small cells. Those phases were picked from lists of known and predicted crystals by earlier calculations and learned potentials' estimates, so one may have been missed. Unmeasured cells that seem to be only the host with a little of the guest weren't counted.", "The formation energy depends only on the difference between the two chemical potentials, and other pairs may give the same."], "on HSE06": ["Our DFT code then relaxed the perfect cell and one of the defect's structures in HSE06, on the same lattice. The perfect cell's atoms hardly moved. The valence-band top is the perfect cell's highest level, moved by HSE06's step from its k-point to the true top, and the gap of 2.3 eV is HSE06's by our DFT code.", "At each structure's end our DFT code searched for a lower electronic state, with the net spin free. The atoms were held in that search, so it can miss a state that is lower only once they have moved. For the states that count it found none more than 0.03 eV lower.", "With r²SCAN, VASP also relaxed the states that are stable or nearly so in a larger supercell, of 128 atoms whose images lie 15.4 Å apart, and corrected them likewise. That changed their energies by 0.00 eV at 0. HSE06 wasn't run in that cell, and its energies at those charges are given the same changes. Any other charge takes the change of the nearest one that was repeated.", "The defect is neutral at every Fermi level, with no level found in the gap. No positive state was found to be stable in the gap. No negative state was found to be stable in the gap.", "Counting from the valence-band top, the study from r²SCAN's energies, in the same gap, has no level in the gap.", "The defect's own relaxation in HSE06 gained 0.00 eV at 0."], "on DD-RSH-CAM": ["Our DFT code then relaxed the perfect cell and one of the defect's structures in DD-RSH-CAM, on the same lattice. The perfect cell's atoms hardly moved. The valence-band top is the perfect cell's highest level, moved by DD-RSH-CAM's step from its k-point to the true top, and the gap of 2.3 eV is DD-RSH-CAM's by our DFT code. DD-RSH-CAM's share of exact exchange falls from 100% at short range to 11% at long range, which is the inverse of the crystal's electronic permittivity, and is half way between at 0.4 Å.", "At each structure's end our DFT code searched for a lower electronic state, with the net spin free. The atoms were held in that search, so it can miss a state that is lower only once they have moved. For the states that count it found none more than 0.03 eV lower.", "With r²SCAN, VASP also relaxed the states that are stable or nearly so in a larger supercell, of 128 atoms whose images lie 15.4 Å apart, and corrected them likewise. That changed their energies by 0.00 eV at 0. DD-RSH-CAM wasn't run in that cell, and its energies at those charges are given the same changes. Any other charge takes the change of the nearest one that was repeated.", "The defect is neutral at every Fermi level, with no level found in the gap. No positive state was found to be stable in the gap. No negative state was found to be stable in the gap.", "Counting from the valence-band top, the study from r²SCAN's energies, in HSE06's gap of 2.3 eV, has no level in the gap.", "The defect's own relaxation in DD-RSH-CAM gained 0.00 eV at 0."]}, "run_times": ["HSE06 single point, with a search for lower states, in our DFT code (54 atoms): 87 s on 8 vCPUs (AMD EPYC).", "HSE06 relaxation, with a search for lower states, in our DFT code, 2 runs (54 atoms): 44 to 280 s each on 8 vCPUs (AMD EPYC, Intel Xeon).", "HSE06 band edges of the host in our DFT code (2 atoms): 6 s on 16 vCPUs (AMD EPYC).", "DD-RSH-CAM single point, with a search for lower states, in our DFT code (54 atoms): 125 s on 8 vCPUs (AMD EPYC).", "DD-RSH-CAM relaxation, with a search for lower states, in our DFT code, 2 runs (54 atoms): 57 to 318 s each on 8 vCPUs (AMD EPYC, Intel Xeon).", "DD-RSH-CAM band edges of the host in our DFT code (2 atoms): 6 s on 16 vCPUs (AMD EPYC).", "HSE06 single point of a reference in our DFT code, 2 runs (2 to 4 atoms): 9 to 28 s each on 8 vCPUs (AMD EPYC).", "r²SCAN single point, with a search for lower states, in our DFT code, 2 runs (54 atoms): 23 to 42 s each on 8 vCPUs (AMD EPYC).", "r²SCAN single point of a reference in our DFT code, 2 runs (2 to 4 atoms): 3 to 5 s each on 8 vCPUs (AMD EPYC)."]}